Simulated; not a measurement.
{"formula": "Ag4GaAl", "space_group": "P-1", "property": "plasma frequency and Fermi velocity", "method": {"name": "r²SCAN", "program": "The DFT code and BoltzTraP2 26.3.1", "known_error": "In our tests on 28 metals, its plasma frequencies missed the measured ones by 13% in the median and were mostly too high, most of all in the magnets Fe and FeSn, at 1.7 and 2.6 times the measured."}, "notes": ["BoltzTraP2 interpolated the bands from 12475 irreducible k-points. The sums over the Fermi surface are at 300 K, without spin–orbit coupling. The plasma frequency is Drude's, unscreened. All electrons are taken to have one mean free path λ, which isn't calculated. Correlations that make electrons heavier are left out."], "values": {"plasma_frequency_eV": 6.58, "rms_fermi_velocity_1e5_m_per_s": 10.3, "resistivity_times_mean_free_path_1e-16_ohm_m2": 12.4, "lowest_plasma_frequency_eV": 5.92, "highest_plasma_frequency_eV": 7.06, "resistivity_times_mean_free_path_along_best_axis_1e-16_ohm_m2": 11.1, "resistivity_times_mean_free_path_along_worst_axis_1e-16_ohm_m2": 14.7}, "structure": {"cell": {"a": 5.76, "b": 6.3, "c": 6.461, "alpha": 72.17, "beta": 64.46, "gamma": 76.93}, "sites": [["Ag", "2i", 0.0628, 0.156, 0.0849], ["Ag", "2i", 0.132, 0.5096, 0.2437], ["Ag", "2i", 0.2902, 0.157, 0.5802], ["Ag", "2i", 0.3697, 0.51, 0.7502], ["Ga", "2i", 0.2183, 0.8247, 0.4123], ["Al", "2i", 0.4578, 0.8339, 0.914]], "relaxed_in": "r²SCAN", "starting_structure": "a calculated one from the Alexandria database"}, "ground_state": {"method": "r²SCAN", "program": "dft", "energy_above_hull_meV_per_atom": 48, "magnetic_order": "none"}, "notes_on_the_results": {"notes": ["The plasma frequency is 7.06 eV at 19° from c, 6.71 at 13° from [11−1] and 5.92 at 21° from [1−10], with a root mean square of 6.58. On their own k-mesh, these sums have 0.26 states per eV and atom at the Fermi level.", "The resistivity times λ is 11.1 × 10⁻¹⁶ Ω m² at 8° from c, 12.0 at 18° from [11−1] and 14.7 at 21° from the normal to the bc plane, with a harmonic mean of 12.4."]}, "run_times": {"this_property": ["r²SCAN single point with band energies, 27 runs (12 atoms, 240 k-points): from 11 s (bands at 197 k-points) to 52 s (bands at 891 k-points) on 16 vCPUs, summing to 15 min.", "BoltzTraP2, band interpolation and Boltzmann transport, 3 runs (12 atoms, 6 bands): from 17 s (542 irreducible k-points) to 21 s (1,514 irreducible k-points) on 4 vCPUs (Intel Xeon), summing to 58 s.", "BoltzTraP2, band interpolation and Boltzmann transport, 2 runs (12 atoms, 6 bands): 48 s (4,422 irreducible k-points) and 7.4 min (12,475 irreducible k-points) on 32 vCPUs (Intel Xeon).", "Together these used 8.4 vCPU-hours."]}}